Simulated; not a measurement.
{"formula": "C12H9ClMnN8", "space_group": "P-1", "property": "band gap and magnetic moments under pressure", "method": {"name": "r²SCAN+rVV10, from cells of slightly less and more volume with the shape and atoms relaxed, at 0 K", "program": "dft", "known_error": "In our tests of r²SCAN on nine mostly stiff crystals without moments, the gap's dE/d ln V was on average 1.0 eV from the measured one and its dE/dP 7 meV per GPa, though a soft crystal's error per GPa can be many times that, and those tests say nothing of a magnet's slopes."}, "notes": ["The remaining notes are on the crystal's structure and ground state.", "r²SCAN makes azides too stable beside N₂. So an azide can seem stable though the real one would release energy by giving off N₂.", "Without a U, the gap in r²SCAN+rVV10 of a compound with moments on an open d shell can be several times too narrow.", "r²SCAN+rVV10 can choose the wrong magnetic order, or give one to a crystal that really has none."], "structure": {"cell": {"a": 7.184, "b": 9.774, "c": 10.199, "alpha": 99.81, "beta": 91.33, "gamma": 104.46}, "sites": [["Mn", "2i", 0.2168, 0.1212, 0.4799], ["C", "2i", 0.0499, 0.3381, 0.1417], ["C", "2i", 0.0351, 0.2408, 0.2296], ["C", "2i", 0.078, 0.8999, 0.8087], ["C", "2i", 0.0495, 0.7062, 0.9827], ["C", "2i", 0.1729, 0.4086, 0.418], ["C", "2i", 0.1813, 0.939, 0.9315], ["C", "2i", 0.1677, 0.8448, 0.0206], ["C", "2i", 0.2711, 0.4499, 0.5501], ["C", "2i", 0.3072, 0.5911, 0.6179], ["C", "2i", 0.405, 0.3795, 0.7262], ["C", "2i", 0.3927, 0.6254, 0.7467], ["C", "2i", 0.4413, 0.5176, 0.8016], ["N", "2i", 0.0475, 0.8962, 0.4136], ["N", "2i", 0.1043, 0.7983, 0.3574], ["N", "2i", 0.1296, 0.2767, 0.3579], ["N", "2i", 0.1582, 0.7031, 0.3032], ["N", "2i", 0.3214, 0.3457, 0.603], ["N", "2i", 0.3815, 0.063, 0.629], ["N", "2i", 0.4133, 0.0807, 0.3317], ["N", "2i", 0.4836, 0.9909, 0.6468], ["H", "2i", 0.1403, 0.4467, 0.1695], ["H", "2i", 0.0883, 0.976, 0.7418], ["H", "2i", 0.0352, 0.6333, 0.0531], ["H", "2i", 0.1358, 0.4938, 0.3747], ["H", "2i", 0.2461, 0.8798, 0.1174], ["H", "2i", 0.269, 0.6718, 0.5694], ["H", "2i", 0.4438, 0.2926, 0.7642], ["H", "2i", 0.49, 0.4599, 0.0986], ["H", "2i", 0.4229, 0.7346, 0.8012], ["Cl", "2i", 0.3304, 0.1117, 0.975]], "relaxed_in": "r²SCAN+rVV10", "starting_structure": "a measured one from the Crystallography Open Database"}, "values": {"gap_slope_with_pressure_meV_per_GPa": null, "gap_slope_with_log_volume_eV": null, "least_direct_gap_slope_with_log_volume_eV": null, "log_moment_slope_with_log_volume": null, "hydrostatic_bulk_modulus_GPa": null}, "ground_state": {"method": "r²SCAN+rVV10", "program": "dft", "energy_above_hull_meV_per_atom": 336, "band_gap_eV": 0.72, "magnetic_order": "antiferromagnetic"}, "notes_on_the_results": {"notes": ["Under pressure the structure rearranges, with atoms moving by up to 0.19 Å, so the numbers that follow may be far off, and don't count as results. With 2% less and more volume (steps of 0.02 in ln V), and the shape and atoms relaxed, in the same magnetic order, the pressure changes by +0.19 and −0.18 GPa, which is a bulk modulus of 9.3 GPa. Each 1% of volume changes a by 0.48%, b by 0.10% and c by 0.27%, and the angles too. The r²SCAN+rVV10 gap changes by +18 meV when squeezed and by −7 meV when stretched. Those make no single slope. The squeezed side alone gives a dE/d ln V of −0.92 eV and the stretched side −0.33, and neither counts as a result. The least direct gap changes by +20 meV when squeezed and by −8 meV when stretched. Those make no single slope. The squeezed side alone gives a dE/d ln V of −1.00 eV and the stretched side −0.41, and neither counts as a result. The integral of the spin density's size, which is 0.16 μB per atom, changes by +0.02% when squeezed and by −0.01% when stretched, so d ln m/d ln V is −0.01.", "The remaining notes are on the crystal's structure and ground state.", "Its volume ends 8% smaller than in the measured structure from which it began. The calculation leaves out thermal and zero-point expansion."]}, "run_times": {"this_property": ["r²SCAN+rVV10 relaxation in a fixed cell, 11 runs (124 atoms, 36 k-points, spin-polarised): from 2.3 min (1 step) to 15 min (10 steps) on 16 vCPUs, summing to 89 min.", "r²SCAN+rVV10 single point with band energies, 3 runs (124 atoms, 36 k-points, bands at 41 k-points, spin-polarised): 84 s to 4.3 min each on 16 vCPUs, summing to 7.6 min.", "Together these used 26 vCPU-hours."]}}